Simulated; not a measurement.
{"formula": "YbPtAs", "space_group": "P6_3/mmc", "property": "orbital make-up of the electronic states", "method": {"name": "r²SCAN, with Löwdin's projections of the states", "program": "our DFT code", "known_error": "In our tests on 61 crystals, our DFT code and VASP agreed within 0.05 eV on a centre and 1 point on a share nine times in ten, but another choice of orbitals often changes a share by 10 to 60% of itself, and typically moves a centre by 0.1 eV, or by 0.3 for an early metal's d and 0.7 for a metal's p."}, "notes": ["Our DFT code projects the states on free atoms' orbitals, made orthogonal by Löwdin's method, and our own script averages over energy, so counts and shares are approximate.", "A shell's centre is the mean energy of the middle 80% of its filled states, over all its element's atoms, and its marks are the means around their 10% and 90% points. Its count includes its share of the bonds, so a formally empty shell has one too.", "Energies are from the Fermi level, and states are counted down to −12 eV, or −17 for Yb 5d, As 4s and As 4p. A shell may have gaps between its marks, so its centre is a mean and needn't be a level. Weight in a distant band can pull a mark far out, and the centre too.", "Densities of states are of both spins, and are converged to about 5%, except beside narrow peaks and in dips. Those at the Fermi level are averaged over about 0.1 eV, so beside a steep edge they take in its tail.", "The rest of the states lies in shells that aren't named, such as most elements' outer s, or in no orbital, as between the atoms. Most metals' empty p shells aren't projected on, so their neighbours' counts and shares take in part of that weight.", "The d shell of Yb is wide enough to take in part of the neighbours' states, so its weight in the filled states and at the Fermi level can be too high.", "These states are calculated without spin–orbit coupling, which would split Pt 5d and Yb 4f.", "The remaining notes are on the crystal's structure and ground state.", "r²SCAN binds trivalent Yb too weakly, by about 0.6 eV for each Yb atom beyond its usual error, and divalent YbCl₂ by 0.4, in our tests against measurement. It also puts Yb's filled 4f levels too high, which narrows the gap of a compound of divalent Yb or closes it."], "caution": "The crystal's structure or ground state is in some doubt; see the notes after the results.", "structure": {"cell": {"a": 4.236, "c": 15.804}, "sites": [["Yb", "2a", 0, 0, 0], ["Yb", "2b", 0, 0, 0.25], ["Pt", "4f", "1/3", "2/3", 0.127], ["As", "4f", "1/3", "2/3", 0.623]], "relaxed_in": "r²SCAN", "starting_structure": "a calculated one from the Materials Project"}, "values": {"filled_shells": {"Yb 5d": {"electrons_per_atom": 1.8, "centre_eV": null, "lower_mark_eV": null, "upper_mark_eV": -0.6}, "Yb 4f": {"electrons_per_atom": 13.6, "centre_eV": -0.73, "lower_mark_eV": -1.1, "upper_mark_eV": -0.3}, "Pt 5d": {"electrons_per_atom": 9.0, "centre_eV": -3.47, "lower_mark_eV": -5.4, "upper_mark_eV": -1.5}, "As 4s": {"electrons_per_atom": 1.4, "centre_eV": -11.75, "lower_mark_eV": -12.4, "upper_mark_eV": -6.5}, "As 4p": {"electrons_per_atom": 3.7, "centre_eV": -3.7, "lower_mark_eV": -6.2, "upper_mark_eV": -0.6}}, "states_at_the_fermi_level_per_eV_per_atom": 1.39, "mean_states_per_eV_per_atom_in_ranges_from_the_fermi_level": {"−1.5 to 0 eV": 3.52, "−0.3 to 0 eV": 1.48, "0 to 0.3 eV": 0.7, "0 to 1.5 eV": 0.36}, "shares_at_the_fermi_level_percent": {"Yb 4f": 73, "As 4p": 10, "Pt 5d": 8, "Yb 5d": 6, "As 4s": 1, "the rest": 2}, "states_at_the_fermi_level_per_eV_per_atom_of_its_element": {"Yb 5d": 0.27, "Yb 4f": 3.02, "Pt 5d": 0.34, "As 4s": 0.026, "As 4p": 0.42}}, "ground_state": {"method": "r²SCAN", "program": "our DFT code", "energy_above_hull_meV_per_atom": 0, "magnetic_order": "antiferromagnetic"}, "notes_on_the_results": {"notes": ["Part of Yb 5d lies far down, among the s bands, which pull its lower mark down to −11.6 eV, and can pull its centre too, which comes out at −4.07 eV, so neither is given as a value.", "Within 1.5 eV of the Fermi level the density of states, per eV and atom and averaged over about 0.1 eV, is highest (11.89) at −0.80 eV. It stays above half of that from −0.93 to −0.68 eV. Within 1.5 eV of the Fermi level it is lowest (0.21) at +0.50 eV.", "The remaining notes are on the crystal's structure and ground state.", "DFT often gives a metal weak moments that the real one lacks, so this one's may not be real.", "Spin–orbit coupling takes the ground state's density of states at the Fermi level from 1.39 to 2.31 per eV per atom. So large a change may come from a sharp peak, and is then unreliable.", "Spin–orbit coupling takes the ground state's largest spin moment from 0.36 to 0.22 μB."]}, "run_times": {"this_property": ["Our DFT code, r²SCAN single point with density of states (24 atoms, 135 k-points, 720-point k-mesh for the density of states, spin-polarised): 26 min on 16 vCPUs (AMD EPYC)."]}}